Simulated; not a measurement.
{"formula": "LaScCo10", "space_group": "Pmmm", "property": "electric field gradients and quadrupole couplings", "method": {"name": "r²SCAN", "program": "dft", "known_error": "In our tests on 74 crystals, none a known magnet or with a U, 83 quadrupole couplings lay typically 10% from the measured ones, but small ones can be far off, and in four salts with nearly degenerate d orbitals Fe's Mössbauer splittings were mostly 1.6 to 3 times too large."}, "notes": ["The gradients are for atoms at rest. Vzz is the tensor's principal value of largest size. A coupling is the size of eQVzz/h, for the isotope's tabulated quadrupole moment Q (Stone, IAEA, INDC(NDS)-0833, 2021). A site's number counts its element's sites in the structure's order.", "The gradients are those of the magnetic state, whose order, uneven filling of the orbitals or slight distortion can give a site a gradient or an asymmetry that the structure's symmetry forbids. Where it makes a site's atoms differ, the largest is given. An NQR line leaves out the hyperfine field of that order, which would split it.", "The remaining notes are on the crystal's structure and ground state.", "r²SCAN puts the magnetic metals Cr, Fe and Co too low in energy beside many of their compounds, so one that has been made can seem unstable, most of all where that element is among its competing phases.", "r²SCAN can give a metal moments that are too large, or that the real one lacks, and can choose the wrong order."], "caution": "Some of these results are doubtful; see the notes after them.", "values": {"sites": {"La": {"Vzz_1e21_V_per_m2": -9.55, "asymmetry": 1.0, "isotope": "139La", "quadrupole_coupling_size_MHz": 47.6, "highest_NQR_line_MHz": 9.1}, "Sc": {"Vzz_1e21_V_per_m2": 4.52, "asymmetry": 0.22, "Vzz_axis": "along a", "isotope": "45Sc", "quadrupole_coupling_size_MHz": 24.1, "highest_NQR_line_MHz": 5.13}, "Co1": {"Vzz_1e21_V_per_m2": 5.32, "asymmetry": 0.87, "isotope": "59Co", "quadrupole_coupling_size_MHz": 54.0, "highest_NQR_line_MHz": 10.6}, "Co2": {"Vzz_1e21_V_per_m2": 2.9, "asymmetry": 0.08, "isotope": "59Co", "quadrupole_coupling_size_MHz": 29.4, "highest_NQR_line_MHz": 6.3}, "Co3": {"Vzz_1e21_V_per_m2": -4.8, "asymmetry": 0.31, "isotope": "59Co", "quadrupole_coupling_size_MHz": 48.8, "highest_NQR_line_MHz": 10.4}, "Co4": {"Vzz_1e21_V_per_m2": -5.27, "asymmetry": 0.24, "isotope": "59Co", "quadrupole_coupling_size_MHz": 53.5, "highest_NQR_line_MHz": 11.4}, "Co5": {"Vzz_1e21_V_per_m2": 5.7, "asymmetry": 0.76, "isotope": "59Co", "quadrupole_coupling_size_MHz": 57.9, "highest_NQR_line_MHz": 11.6}}}, "structure": {"cell": {"a": 3.966, "b": 4.82, "c": 8.707}, "sites": [["La", "1a", 0, 0, 0], ["Sc", "1g", 0, 0.5, 0.5], ["Co", "1d", 0.5, 0, 0.5], ["Co", "1f", 0.5, 0.5, 0], ["Co", "2q", 0, 0, 0.3472], ["Co", "2r", 0, 0.5, 0.2056], ["Co", "4v", 0.5, 0.2553, 0.2614]], "relaxed_in": "r²SCAN", "starting_structure": "a calculated one from the Alexandria database"}, "ground_state": {"method": "r²SCAN", "program": "dft", "energy_above_hull_meV_per_atom": 49, "magnetic_order": "ferromagnetic"}, "notes_on_the_results": {"notes": ["At La, Co1, Co2, Co3, Co4 and Co5, a coarser mesh of k-points may change the gradient by up to a quarter, or by 0.04 × 10²¹ V/m² where it is small.", "Where the asymmetry is near 1, Vzz's sign and axis say little."]}, "run_times": {"this_property": ["r²SCAN single point with electric field gradients, 2 runs (12 atoms, spin-polarised): 76 s (504 k-points) and 2.9 min (1,144 k-points) on 16 vCPUs (Intel Xeon)."]}}